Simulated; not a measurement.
{"material": "Sr on BeTe(001)", "family": "semiconductors under one contact", "design": {"semiconductor": "BeTe", "face": "(001)", "contact": "Sr"}, "name": "Sr on BeTe(001)", "semiconductor": "BeTe", "semiconductor_face": "(001)", "contact": "Sr", "contact_structure": "fcc", "contact_space_group": "Fm-3m", "spin": "none, so any magnetic order is left out", "terminating_element": null, "segregated_element": null, "method": "Periodic cells of alternating semiconductor and contact, each with two interfaces and its own orientation of the contact, which takes the strain. The learned potential PET-MAD chose each cell's endings and arrangement. Our DFT code then relaxed all but the semiconductor's middle in r²SCAN (PAW, 480 eV). A barrier joins r²SCAN's Fermi level to the bulk's HSE06 band edges through the electrostatic potential in that middle, with spin–orbit coupling in the valence edge. It and the interface energy are means of the cell's two interfaces. The interface energy is against the bulk semiconductor and the strained contact, whose strain energy is the learned potential's, at the chemical potentials given, which are in the middle of any range that is left free, and against the pure element for any added atoms. That with no reservoir has each cell at the potentials that favour it least, of those that the two crystals allow. A relaxation has settled once its forces are under 0.12 eV/Å and the next step promises under 0.03 eV, or once they are under 0.35 eV/Å and two steps have gained under 0.03 eV.", "check_against_measurements": {"summary": "The calculated electron barriers were compared with 84 published values, for cleanly laid metals and a few silicides on 16 semiconductors, and their difference between two semiconductors under one contact was 0.42 eV off (root mean square), or 0.38 eV without two partly finished cases. Diamond, SiC, GaN and ZnO were then set aside, as their barriers had been 0.6 to 1.2 eV off in separate checks of changing the contact, and on the other eleven it was 0.30 eV off, against 0.58 eV for predicting none, with barriers that were 0.16 eV too low on average, and nearly 0.4 eV on ZnS, ZnTe and CdTe. The difference between two contacts on one III–V crystal was worse than predicting none, and so was that between two nitrides or other such compounds on Si or Ge. On Ge, counting a later comparison, six of the seven contacts that were calculated under 0.35 eV measure 0.49 to 0.60. The ordered alloys, InAs, GaSb, AlSb, AlP, BP, BAs, BeTe, CdSe, the polar faces of CdS, compound contacts on any of these but Si and Ge, hole barriers, interface energies and the effect of changing the face are unchecked.", "properties": {"electron barrier": {"bar": "missed, with an error in a change of 0.42 eV, against a bar of 0.40 and 1.50 for predicting no change, once two partly finished cases are counted", "least_change_taken_as_resolved": "0.45 eV"}}, "failed": {"a barrier's change between two contacts on one III–V crystal": "an error in a change of 0.22 eV, against a bar of 0.40 and 0.17 for predicting no change", "a barrier's change between two nitrides or other such compounds on Si or Ge": "an error in a change of 0.36 eV, against a bar of 0.40 and 0.26 for predicting no change"}}, "notes": ["every interface is clean and at 0 K; the search lets the outer 3 to 4 Å of each crystal mix, which for a reactive metal can take up most or all of the contact, as that may be only 11 Å thick", "the search is short and can miss the lowest arrangement, and the barriers have no image lowering or band bending", "the k-mesh is shifted to leave out the zone's centre, so states at a band's very edge aren't sampled; a negative barrier means that the Fermi level lies in the band, and its size is rough", "VASP supplied the band edges' small steps from the k-mesh to the true extrema, and the spin–orbit shift"], "caution": "Some of these results are doubtful; see the notes after them.", "electron_barrier_eV": 0.95, "hole_barrier_eV": 1.46, "hse06_band_gap_eV": 2.41, "interface_energy_J_per_m2": -2.33, "interface_energy_with_no_reservoir_J_per_m2": -1.91, "values_are": "means over the cells", "cells_without_a_result": 0, "barrier_standard_error_eV": 0.14, "barrier_standard_error_is": "from the 0.14 eV by which such a contact's cells usually scatter", "chemical_potentials_against_the_elements_eV": {"Be": -0.47, "Te": -0.47, "Sr": 0.0}, "cells": [{"contact_face": "(100)", "contact_strains_percent": [3.7, 3.7], "area_angstrom2": 80.1, "formula": "Be40Sr19Te49", "electron_barrier_eV": 0.95, "hole_barrier_eV": 1.46, "interface_energy_J_per_m2": -2.33, "k_mesh": [4, 4, 1], "largest_force_eV_per_angstrom": 0.087, "relaxation_settled": true, "thickest_mixed_layer_angstrom": 2.7, "contact_atoms": 19, "contact_atoms_over_3.6_angstrom_from_the_semiconductors": 1, "structure_from_the_learned_potential": {"lattice_angstrom": [[4.002, 8.005, 0.0], [-8.005, 4.002, 0.0], [-3.48, -0.692, 37.679]], "species": ["Sr", "Sr", "Sr", "Sr", "Te", "Te", "Sr", "Sr", "Sr", "Sr", "Te", "Te", "Te", "Te", "Te", "Be", "Be", "Be", "Be", "Be", "Te", "Te", "Te", "Te", "Te", "Be", "Be", "Be", "Be", "Be", "Te", "Te", "Te", "Te", "Te", "Be", "Be", "Be", "Be", "Be", "Te", "Te", "Te", "Te", "Te", "Be", "Be", "Be", "Be", "Be", "Te", "Te", "Te", "Te", "Te", "Be", "Be", "Be", "Be", "Be", "Te", "Te", "Te", "Te", "Te", "Be", "Be", "Be", "Be", "Be", "Te", "Te", "Te", "Te", "Te", "Be", "Be", "Be", "Be", "Be", "Te", "Te", "Te", "Te", "Te", "Be", "Be", "Be", "Be", "Be", "Te", "Te", "Te", "Te", "Te", "Sr", "Sr", "Sr", "Sr", "Te", "Te", "Sr", "Sr", "Sr", "Sr", "Sr", "Sr", "Sr"], "cartesian_positions_angstrom": [[-5.162, 2.779, -16.796], [-3.347, 6.61, -16.837], [0.352, 4.934, -16.484], [-1.545, 0.694, -16.036], [-6.433, 5.886, -15.588], [-4.128, 9.631, -15.436], [-1.837, 8.04, -13.124], [-2.046, 3.9, -12.926], [-6.16, 3.978, -12.88], [-5.932, 8.126, -12.889], [-3.982, 6.019, -11.449], [0.003, 6.063, -11.412], [-0.041, 9.969, -11.34], [-0.013, 1.984, -11.373], [-3.962, 10.003, -11.271], [-1.955, 5.997, -9.903], [-2.009, 1.976, -9.895], [-6.03, 6.029, -9.886], [2.003, 6.032, -9.894], [-1.999, 9.99, -9.823], [-2.006, 3.995, -8.523], [2.0, 8.006, -8.49], [2.0, 4.019, -8.507], [-5.986, 4.026, -8.49], [-1.991, 7.974, -8.472], [-0.006, 4.0, -7.082], [0.006, 0.01, -7.071], [-4.002, 8.001, -7.068], [-3.994, 4.012, -7.069], [0.005, 7.997, -7.056], [0.001, 10.008, -5.669], [-4.002, 6.005, -5.664], [-3.999, 10.008, -5.673], [-0.001, 2.005, -5.669], [0.003, 5.993, -5.666], [2.001, 6.004, -4.245], [-2.001, 2.001, -4.245], [-2.001, 6.004, -4.245], [-2.001, 10.006, -4.245], [-6.004, 6.004, -4.245], [2.001, 8.005, -2.83], [-2.001, 4.002, -2.83], [-2.001, 8.005, -2.83], [-6.004, 4.002, -2.83], [-6.004, 8.005, -2.83], [-4.002, 8.005, -1.415], [0.0, 0.0, -1.415], [0.0, 4.002, -1.415], [0.0, 8.005, -1.415], [-4.002, 4.002, -1.415], [-4.002, 10.006, 0.0], [0.0, 2.001, 0.0], [0.0, 6.004, 0.0], [0.0, 10.006, 0.0], [-4.002, 6.004, 0.0], [-2.001, 6.004, 1.415], [-2.001, 10.006, 1.415], [-6.004, 6.004, 1.415], [2.001, 6.004, 1.415], [-2.001, 2.001, 1.415], [-2.001, 8.005, 2.83], [-6.004, 4.002, 2.83], [-6.004, 8.005, 2.83], [2.001, 8.005, 2.83], [-2.001, 4.002, 2.83], [0.0, 4.002, 4.245], [0.0, 8.005, 4.245], [-4.002, 4.002, 4.245], [-4.002, 8.005, 4.245], [4.002, 8.005, 4.245], [0.007, 6.0, 5.669], [0.006, 10.004, 5.673], [-4.01, 6.005, 5.673], [-4.008, 10.008, 5.68], [-0.008, 1.994, 5.676], [-6.017, 6.02, 7.065], [-2.002, 1.99, 7.077], [-1.998, 5.992, 7.042], [-1.998, 10.015, 7.051], [1.995, 6.006, 7.08], [-6.0, 4.015, 8.484], [-2.003, 3.993, 8.484], [-1.984, 7.998, 8.45], [-6.022, 8.016, 8.516], [1.979, 7.993, 8.55], [-3.998, 4.014, 9.86], [-3.967, 7.963, 9.813], [0.026, -0.002, 9.862], [-0.037, 4.043, 9.882], [-0.066, 7.996, 9.912], [-3.91, 6.006, 11.315], [-4.054, 2.011, 11.398], [-3.9, 9.944, 11.314], [-0.122, 5.997, 11.48], [-0.018, 2.049, 11.373], [2.034, 7.972, 12.696], [-5.939, 7.986, 12.868], [-6.01, 4.046, 12.973], [-2.114, 3.938, 13.324], [-4.269, 5.87, 15.207], [-2.983, 1.313, 15.497], [-2.0, 8.099, 13.484], [0.516, 2.29, 16.236], [2.817, 6.398, 16.299], [1.699, 9.167, 18.763], [-1.237, 11.159, 17.31], [-0.047, 5.196, 18.856], [-3.626, 7.159, 18.17]]}, "structure_relaxed_in_r2scan": {"lattice_angstrom": [[4.002, 8.005, 0.0], [-8.005, 4.002, 0.0], [-3.679, -0.635, 37.833]], "species": ["Sr", "Sr", "Sr", "Sr", "Te", "Te", "Sr", "Sr", "Sr", "Sr", "Te", "Te", "Te", "Te", "Te", "Be", "Be", "Be", "Be", "Be", "Te", "Te", "Te", "Te", "Te", "Be", "Be", "Be", "Be", "Be", "Te", "Te", "Te", "Te", "Te", "Be", "Be", "Be", "Be", "Be", "Te", "Te", "Te", "Te", "Te", "Be", "Be", "Be", "Be", "Be", "Te", "Te", "Te", "Te", "Te", "Be", "Be", "Be", "Be", "Be", "Te", "Te", "Te", "Te", "Te", "Be", "Be", "Be", "Be", "Be", "Te", "Te", "Te", "Te", "Te", "Be", "Be", "Be", "Be", "Be", "Te", "Te", "Te", "Te", "Te", "Be", "Be", "Be", "Be", "Be", "Te", "Te", "Te", "Te", "Te", "Sr", "Sr", "Sr", "Sr", "Te", "Te", "Sr", "Sr", "Sr", "Sr", "Sr", "Sr", "Sr"], "cartesian_positions_angstrom": [[-5.151, 2.853, -16.9], [-3.4, 6.667, -16.891], [0.243, 4.958, -16.521], [-1.632, 0.716, -16.09], [-6.483, 5.956, -15.586], [-4.048, 9.696, -15.439], [-1.656, 7.997, -13.323], [-2.089, 3.88, -13.018], [-6.169, 3.945, -12.972], [-5.913, 8.167, -12.962], [-3.992, 6.023, -11.438], [0.002, 6.03, -11.359], [-0.044, 9.958, -11.316], [-0.001, 1.991, -11.375], [-3.955, 9.993, -11.257], [-1.978, 5.991, -9.915], [-2.006, 1.976, -9.919], [-6.018, 6.025, -9.912], [2.009, 6.027, -9.896], [-1.995, 9.987, -9.833], [-2.01, 3.99, -8.504], [2.0, 8.009, -8.486], [2.002, 4.009, -8.489], [-5.995, 4.023, -8.478], [-1.998, 7.974, -8.463], [-0.004, 3.999, -7.083], [0.002, 0.01, -7.074], [-4.003, 7.999, -7.067], [-4.0, 4.008, -7.071], [0.003, 7.995, -7.065], [-0.001, 10.006, -5.659], [-4.002, 6.003, -5.651], [-4.001, 10.009, -5.662], [-0.003, 2.005, -5.658], [0.003, 5.996, -5.656], [2.001, 6.004, -4.245], [-2.001, 2.001, -4.245], [-2.001, 6.004, -4.245], [-2.001, 10.006, -4.245], [-6.004, 6.004, -4.245], [2.001, 8.005, -2.83], [-2.001, 4.002, -2.83], [-2.001, 8.005, -2.83], [-6.004, 4.002, -2.83], [-6.004, 8.005, -2.83], [-4.002, 8.005, -1.415], [0.0, 0.0, -1.415], [0.0, 4.002, -1.415], [0.0, 8.005, -1.415], [-4.002, 4.002, -1.415], [-4.002, 10.006, 0.0], [0.0, 2.001, 0.0], [0.0, 6.004, 0.0], [0.0, 10.006, 0.0], [-4.002, 6.004, 0.0], [-2.001, 6.004, 1.415], [-2.001, 10.006, 1.415], [-6.004, 6.004, 1.415], [2.001, 6.004, 1.415], [-2.001, 2.001, 1.415], [-2.001, 8.005, 2.83], [-6.004, 4.002, 2.83], [-6.004, 8.005, 2.83], [2.001, 8.005, 2.83], [-2.001, 4.002, 2.83], [0.0, 4.002, 4.245], [0.0, 8.005, 4.245], [-4.002, 4.002, 4.245], [-4.002, 8.005, 4.245], [4.002, 8.005, 4.245], [0.01, 6.003, 5.653], [0.001, 10.006, 5.651], [-3.994, 6.004, 5.652], [-4.006, 10.004, 5.657], [0.002, 1.998, 5.648], [-6.001, 6.007, 7.052], [-1.997, 1.998, 7.059], [-1.986, 5.994, 7.06], [-2.005, 10.007, 7.057], [2.004, 6.006, 7.081], [-6.009, 4.011, 8.45], [-1.976, 3.987, 8.463], [-1.99, 7.999, 8.46], [-5.995, 7.997, 8.478], [1.988, 8.019, 8.497], [-3.995, 3.986, 9.843], [-3.967, 7.961, 9.859], [0.009, 0.002, 9.866], [0.016, 4.021, 9.892], [-0.04, 7.994, 9.917], [-3.957, 5.944, 11.268], [-4.024, 2.031, 11.333], [-3.927, 10.006, 11.25], [-0.061, 5.98, 11.361], [0.042, 2.028, 11.433], [1.952, 7.991, 12.807], [-5.751, 8.002, 12.932], [-6.026, 3.811, 13.145], [-2.057, 4.12, 13.195], [-4.423, 5.844, 15.317], [-2.87, 1.676, 15.551], [-1.45, 7.625, 15.33], [0.355, 2.438, 16.246], [2.714, 6.4, 16.42], [1.49, 9.253, 18.849], [-1.499, 11.294, 17.571], [-0.292, 5.301, 18.882], [-3.96, 7.146, 18.386]]}}], "notes_on_the_results": {"notes": ["in cell 1 the two interfaces together are rich in the semiconductor's anions, as the search could choose among a face's endings and add atoms; a real contact with fewer to draw on could have another barrier", "in its cell the two crystals have mixed, so the interface isn't abrupt: the barrier there is that of the mixed layer found, and not of the contact's own crystal and face, and the interface energy includes the heat of that reaction, as far as this thin cell and short search let it go", "the search could add or remove atoms at the chemical potentials given, as if from a reservoir, and the interface energy includes what that gained; had the two crystals been their only source, with pure elements left over, the same cells would give −1.91 J/m², or less if those elements reacted in turn"]}, "run_times": ["structure search with the learned potential PET-MAD (108 atoms): 359 s on 16 vCPUs (Intel Xeon).", "r²SCAN relaxation in our DFT code (108 atoms): 271 s on 16 vCPUs (AMD EPYC).", "r²SCAN single point in our DFT code (108 atoms): 975 s on 16 vCPUs (Intel Xeon)."]}